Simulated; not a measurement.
{"formula": "K3AlBi2", "space_group": "Ibam", "property": "refractive index and optical absorption", "method": {"name": "r²SCAN with spin–orbit coupling, by independent particles, with the shift that would give HSE06's gap without the coupling, and without excitons, local fields or phonons", "program": "dft", "known_error": "In our tests it missed 15 measured gaps of compounds of Tl, Pb or Bi by 0.4 eV on average, mostly too low, and eight refractive indices were 4% too high."}, "notes": ["Each transition is smeared by 0.1 eV, which limits how well an onset is placed.", "The remaining notes are on the crystal's structure and ground state.", "The ground state's two gaps alone don't show whether spin–orbit coupling has inverted the bands.", "Without spin–orbit coupling, the gap in r²SCAN+rVV10 of a compound of Pb, Bi or Po can be far wider than the real one, as it is in PbTe and Bi₂Te₃.", "With spin–orbit coupling a gap in r²SCAN+rVV10 is usually too narrow, unless the bands are inverted, so it needn't be nearer the real one than the gap without."], "structure": {"cell": {"a": 8.586, "b": 15.012, "c": 7.276}, "sites": [["K", "4a", 0, 0, 0.25], ["K", "8j", 0.1935, 0.3246, 0], ["Al", "4b", 0.5, 0, 0.25], ["Bi", "8j", 0.1892, 0.5954, 0]], "relaxed_in": "r²SCAN+rVV10", "starting_structure": "a calculated one, made by putting other elements into a structure from the Materials Project or the Crystallography Open Database and relaxing it with the learned potential PET-OMat"}, "values": {"refractive_index_at_long_wavelengths": 3.07, "electronic_permittivity": 9.45, "refractive_index_at_589_nm": 3.24, "refractive_index_at_589_nm_by_polarisation": {"along a": 2.99, "along b": 2.93, "along c": 3.74}, "birefringence_at_long_wavelengths": 0.289, "birefringence_at_589_nm": 0.804, "abbe_number": null, "onset_of_direct_absorption_at_1_per_μm_eV": 0.73, "onset_above_band_gap_eV": 0.2, "onset_of_direct_absorption_at_10_per_μm_eV": 1.43, "direct_absorption_at_589_nm_per_μm": 23, "efficiency_of_an_ideal_solar_cell_0.5_μm_thick_by_direct_absorption_percent": 14.7}, "ground_state": {"method": "r²SCAN+rVV10", "program": "dft", "energy_above_hull_meV_per_atom": 0, "magnetic_order": "none"}, "notes_on_the_results": {"notes": ["Every transition is moved up by 0.14 eV, which without the coupling would make the least direct gap 0.91 eV, as in HSE06. The coupling narrows r²SCAN's least direct gap by 0.37 eV, to 0.39 eV, which the shift makes 0.54 eV. It narrows r²SCAN's band gap by 0.30 eV, and the same change turns the 0.83 eV in HSE06 into 0.52 eV.", "Some polarisation reaches 1 per μm at 0.54 eV, and at 0.75 eV all of them do, a spread of 0.22 eV. By axis, it is first reached at 0.59 eV along a, 0.75 eV along b and 0.54 eV along c. In between, the strongest absorption falls back to 0.98 per μm, at 0.68 eV.", "Up to 8 eV, the mean ε₂, smoothed by 0.1 eV, has peaks of 6.5 at 1.6 eV and 10 at 3.3 eV.", "Light of 589 nm lies above the direct gap, so the index there is the real part of a complex one, which we haven't tested and which can change fast with the wavelength. The mean index doesn't rise from 656 nm to 486, where it is 3.04 and 2.91, so it has no Abbe number.", "Sunlight (AM1.5G) offers 66.0 mA/cm² above the band gap of 0.52 eV, of which a film 500 nm thick on a mirror, with no reflection at its front, absorbs 61.0. With only the radiative loss of a perfect absorber with that gap, a film's efficiency would be 14.7%.", "Without the coupling, by the same functional and shift, absorption would reach 1 per μm at 1.14 eV, which is 0.31 eV above its band gap of 0.83 eV; at 589 nm the absorption would be 18 per μm and the index 3.29; a film's efficiency would be 22.5%.", "HSE06's own gap with the coupling is 0.39 eV, where this spectrum takes 0.52."]}, "run_times": {"this_property": ["r²SCAN single point, 2 runs (12 atoms): 10 s (24 k-points) and 18 s (75 k-points) on 4 vCPUs (Intel Xeon).", "r²SCAN single point with band energies (12 atoms, 48 k-points, bands at 66 k-points): 9 s on 16 vCPUs (AMD EPYC).", "r²SCAN single point with band energies (12 atoms, 48 k-points, bands at 14 k-points): 20 s on 4 vCPUs (Intel Xeon).", "HSE06 single point with band energies (12 atoms, 32 k-points, bands at 6 k-points): 28 s on 16 vCPUs (Intel Xeon).", "r²SCAN+SOC single point with band energies (12 atoms, 32 k-points, with a search for the band edges over many further k-points): 16 s on 16 vCPUs (AMD EPYC).", "r²SCAN+SOC ground state and band symmetries (12 atoms, 4×4×4 k-mesh): 52 s on 16 vCPUs (AMD EPYC).", "r²SCAN+SOC single point with independent-particle optics (12 atoms, 135 k-points, 1,080-point k-mesh for the optics, 278 bands): 6.4 min on 16 vCPUs (AMD EPYC).", "r²SCAN single point with independent-particle optics (12 atoms, 135 k-points, 1,080-point k-mesh for the optics, 139 bands): 39 s on 16 vCPUs (AMD EPYC).", "r²SCAN single point with independent-particle optics (12 atoms, 75 k-points, 139 bands, k·p interpolation between the k-points): 1.8 min on 4 vCPUs (Intel Xeon).", "Together these used 2.5 vCPU-hours."]}}